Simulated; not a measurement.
{"formula": "Ag3Ni(PO4)2", "space_group": "C2/m", "property": "band gap", "method": {"name": "HSE06, without phonons or spin–orbit coupling", "program": "dft", "known_error": "In our tests HSE06 and r²SCAN disagreed on which magnets are half-metals, as on Co₂MnSi and Co₂FeSi, and we have no test of one spin's gap against measurement."}, "notes": ["HSE06 exaggerates a metal's splitting of the spins, and can make a half-metal of one that really has no such gap, or no moments.", "The calculation keeps the crystal's symmetry, so it could miss a gap that needs orbitals or charges to order, or atoms to pair.", "The remaining notes are on the crystal's structure and ground state.", "r²SCAN+U can choose the wrong magnetic order, or give one to a crystal that really has none."], "caution": "The crystal's structure or ground state is in some doubt; see the notes after the results.", "values": {"band_gap_eV": 0.0, "gap_of_one_spin_eV": 3.56, "sizes_of_the_largest_moments_within_atomic_spheres_μB": {"Ni": 1.75, "Ag": 0.4, "O": 0.11}}, "structure": {"cell": {"a": 8.725, "b": 5.494, "c": 6.843, "beta": 94.24}, "sites": [["Ag", "2a", 0, 0, 0], ["Ag", "4i", 0.3157, 0, 0.7695], ["Ni", "2c", 0, 0, 0.5], ["P", "4i", 0.3406, 0, 0.2794], ["O", "4i", 0.2287, 0, 0.4408], ["O", "4i", 0.2463, 0, 0.0784], ["O", "8j", 0.0545, 0.2711, 0.71]], "relaxed_in": "r²SCAN+U (U = 2.4 eV on Ni)", "starting_structure": "a calculated one, made by putting other elements into a structure from the Materials Project or the Crystallography Open Database and relaxing it with the learned potential PET-OMat"}, "ground_state": {"method": "r²SCAN+U", "program": "dft", "energy_above_hull_meV_per_atom": 21, "band_gap_eV": 0.0, "magnetic_order": "ferromagnetic"}, "notes_on_the_results": {"notes": ["The bands touch, cross or nearly do, so any gap is under 0.05 eV.", "The band edges aren't followed once the gap has closed, so how far the bands overlap or have crossed is unknown.", "It is a half-metal in HSE06: the minority spin has a gap of 3.56 eV, with the Fermi level about 0.4 eV above the gap's lower edge.", "In r²SCAN+U it isn't a half-metal.", "The remaining notes are on the crystal's structure and ground state.", "The ground state's Fermi level lies about 0.4 eV below a gap of about 2.1 eV, with 1 hole between them for every 14 atoms.", "The crystal comes out as a metal with its U, which suits insulators: a U favours moments, and an order of charges or orbitals that would open a gap can be missed."]}, "run_times": {"this_property": ["HSE06 single point with band energies, 2 runs (14 atoms, 90 k-points, bands at 8 k-points, spin-polarised): 9.9 to 10 min each on 16 vCPUs (AMD EPYC).", "PBEsol+U single point, 2 runs (14 atoms, 18 k-points, spin-polarised): 8 s each on 4 vCPUs (AMD EPYC).", "PBEsol+U search for the lowest filling of the orbitals (14 atoms, 18 k-points, spin-polarised, light settings): 7 s on 4 vCPUs (AMD EPYC).", "Together these used 5.3 vCPU-hours."]}}